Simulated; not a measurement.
{"formula": "La2ScPd3Al4", "space_group": "P-4m2", "property": "orbital make-up of the electronic states", "method": {"name": "r²SCAN, with Löwdin's projections of the states", "program": "our DFT code", "known_error": "In our tests on 61 crystals, our DFT code and VASP agreed within 0.05 eV on a centre and 1 point on a share nine times in ten, but another choice of orbitals often changes a share by 10 to 60% of itself, and typically moves a centre by 0.1 eV, or by 0.3 for an early metal's d and 0.7 for a metal's p."}, "notes": ["Our DFT code projects the states on free atoms' orbitals, made orthogonal by Löwdin's method, and our own script averages over energy, so counts and shares are approximate.", "A shell's centre is the mean energy of the middle 80% of its filled states, over all its element's atoms, and its marks are the means around their 10% and 90% points. Its count includes its share of the bonds, so a formally empty shell has one too.", "Energies are from the Fermi level, and states are counted down to −12 eV, or −17 for La 5d, Sc 3d and Al 3p. A shell may have gaps between its marks, so its centre is a mean and needn't be a level. Weight in a distant band can pull a mark far out, and the centre too.", "Densities of states are of both spins, and are converged to about 5%, except beside narrow peaks and in dips. Those at the Fermi level are averaged over about 0.1 eV, so beside a steep edge they take in its tail.", "The rest of the states lies in shells that aren't named, such as most elements' outer s, or in no orbital, as between the atoms. Most metals' empty p shells aren't projected on, so their neighbours' counts and shares take in part of that weight.", "The d shells of La and Sc are wide enough to take in part of the neighbours' states, so their weight in the filled states and at the Fermi level can be too high.", "The f shell of La is empty in the free atom, so its count is mixed in from other states, and its weight in the filled states and at the Fermi level depends much on the projection."], "structure": {"cell": {"a": 4.298, "c": 11.351}, "sites": [["La", "2g", 0, 0.5, 0.2644], ["Sc", "1a", 0, 0, 0], ["Pd", "1b", 0.5, 0.5, 0], ["Pd", "2g", 0, 0.5, 0.6205], ["Al", "1c", 0.5, 0.5, 0.5], ["Al", "1d", 0, 0, 0.5], ["Al", "2g", 0, 0.5, 0.8423]], "relaxed_in": "r²SCAN", "starting_structure": "a calculated one from the Alexandria database"}, "values": {"filled_shells": {"La 5d": {"electrons_per_atom": 2.1, "centre_eV": -1.98, "lower_mark_eV": -5.5, "upper_mark_eV": -0.2}, "La 4f": {"electrons_per_atom": 0.1, "centre_eV": -1.54, "lower_mark_eV": -4.4, "upper_mark_eV": -0.1}, "Sc 3d": {"electrons_per_atom": 1.7, "centre_eV": -1.43, "lower_mark_eV": -4.3, "upper_mark_eV": -0.1}, "Pd 4d": {"electrons_per_atom": 9.3, "centre_eV": -3.5, "lower_mark_eV": -4.7, "upper_mark_eV": -2.4}, "Al 3p": {"electrons_per_atom": 2.2, "centre_eV": -2.25, "lower_mark_eV": -5.7, "upper_mark_eV": -0.3}}, "states_at_the_fermi_level_per_eV_per_atom": 0.78, "mean_states_per_eV_per_atom_in_ranges_from_the_fermi_level": {"−1.5 to 0 eV": 0.63, "−0.3 to 0 eV": 0.85, "0 to 0.3 eV": 0.72, "0 to 1.5 eV": 0.64}, "shares_at_the_fermi_level_percent": {"Al 3p": 37, "La 5d": 25, "Sc 3d": 16, "Pd 4d": 10, "La 4f": 3, "the rest": 9}, "states_at_the_fermi_level_per_eV_per_atom_of_its_element": {"La 5d": 1.0, "La 4f": 0.11, "Sc 3d": 1.25, "Pd 4d": 0.25, "Al 3p": 0.72}}, "ground_state": {"method": "r²SCAN", "program": "our DFT code", "energy_above_hull_meV_per_atom": 111, "magnetic_order": "none"}, "notes_on_the_results": {"notes": ["Within 1.5 eV of the Fermi level the density of states, per eV and atom and averaged over about 0.1 eV, is highest (0.92) at +1.40 eV. Within 1.5 eV of the Fermi level it is lowest (0.33) at −1.30 eV."]}, "run_times": {"this_property": ["Our DFT code, r²SCAN single point with density of states (10 atoms, 192 k-points, 1,350-point k-mesh for the density of states): 19 s on 16 vCPUs (AMD EPYC)."]}}